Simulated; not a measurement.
{"formula": "V2MoMn", "space_group": "P4/mmm", "property": "magnetocrystalline anisotropy and orbital moments", "method": {"name": "r²SCAN with spin–orbit coupling, in the projected form, by second variation, summed by tetrahedra", "program": "dft", "known_error": "On 20 ferromagnetic metals in our tests, given their measured structures and orders, it had the measured easy direction for 16 and the anisotropy constant within a factor of two for 10, but another order can reverse its sign. r²SCAN has no unique form for spins that can tilt. On 60 random magnets with small cells, in the DFT code but with smearing, older PAW data and coarser k-meshes, the spin–orbit part in its multicollinear form, which we trust less, differed from the projected form's by a median of 21%, and had the other sign for 6. In the projected form, second variation came within 10% of self-consistent runs for 56 of the 58 of those that had both."}, "notes": ["In the calculated order, spins are opposed in all of the Mn–V pairs at 2.62 Å and in none of the V–V pairs at 3.01 Å. The real crystal's pattern can be another.", "The anisotropy is for 0 K, and includes the dipolar energy. We haven't tested the orbital moments against measurements.", "The remaining notes are on the crystal's structure and ground state.", "r²SCAN can give a metal moments that are too large, or that the real one lacks, and can choose the wrong order."], "structure": {"cell": {"a": 3.031, "c": 6.056}, "sites": [["V", "2g", 0, 0, 0.2511], ["Mo", "1c", 0.5, 0.5, 0], ["Mn", "1d", 0.5, 0.5, 0.5]], "relaxed_in": "r²SCAN", "starting_structure": "a calculated one from the Alexandria database"}, "values": {"anisotropy_constant_MJ_per_m3": -0.48, "anisotropy_energy_meV_per_magnetic_atom": -0.056, "easy_plane_at_right_angles_to": "c", "direction_is_clear_of_the_k_point_error": true, "orbital_moments_μB": {"spins along c": {"V": -0.023, "Mn": 0.012}, "spins along a": {"V": -0.025, "Mn": 0.011}}}, "ground_state": {"method": "r²SCAN", "program": "dft", "energy_above_hull_meV_per_atom": 48, "magnetic_order": "antiferromagnetic"}, "notes_on_the_results": {"notes": ["Spin–orbit coupling is added to the collinear state by second variation. In r²SCAN the spin moments within atomic spheres are V ±1.29, Mn ±2.92 μB. The magnetic atoms are taken to be those of V and Mn.", "The spins lie in the plane at right angles to c. Along c they cost 0.056 meV per magnetic atom more, so K = −0.48 MJ/m³, to within about 0.02 from the k-points and how they are summed.", "In meV per magnetic atom, the energy along a less that along c is made of −0.042 from spin–orbit coupling in second variation with smearing, +0.002 from removing the smearing and −0.017 from the dipolar fields between the atoms (without a sample's shape). Half the change in each element's spin–orbit energy is V −0.022, Mo −0.013, Mn −0.008. That splits what two elements cause together equally between them, and would add up to the first part if second order were exact.", "Orbital moments are means over a site's atoms, projected on orthogonalised (Löwdin) atomic orbitals, in second variation, and positive where parallel to the atom's spin.", "The dipolar part is summed over the spin density of the run without spin–orbit coupling. It leaves out each atom's field on itself, taking an atom to be all the points that lie nearest to it. With touching spheres as the atoms, it would be −0.0153 meV per magnetic atom, in place of −0.0166.", "In its projected form, r²SCAN sees the spin density only along the direction that is being tested, so a tilt of the spins away from that direction has no exchange field.", "The finest k-mesh has 3,456 points. The directions' energies are summed on it by tetrahedra, which have no smearing but converge more slowly with the k-mesh. The density, the spin and orbital moments and the elements' shares have a Gaussian smearing of 0.1 eV. The PAW data and the cutoff, of 528 eV, are the defaults of the DFT code.", "The remaining notes are on the crystal's structure and ground state.", "Another structure of this formula, one built by analogy with a form of V₂CrMn, in space group Fm-3m, lies 21 meV per atom below the crystal."]}, "run_times": {"this_property": ["r²SCAN single point (8 atoms, 432 k-points, spin-polarised): 28 s on 4 vCPUs (Intel Xeon).", "NumPy and SciPy, dipolar sum over the spin density: 5 s on 4 vCPUs (Intel Xeon).", "r²SCAN single point with force-theorem magnetic anisotropy, continued from the converged state (8 atoms, 432 k-points, 3,456-point k-mesh for the non-self-consistent bands, spin-polarised): 4.0 min on 4 vCPUs (Intel Xeon).", "Together these used 18 vCPU-minutes."]}}